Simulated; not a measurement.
{"formula": "Cs3Na3MgBr8", "space_group": "R-3m", "property": "spin–orbit splittings at the band edges", "method": {"name": "r²SCAN with spin–orbit coupling", "program": "dft", "known_error": "In our tests on 11 semiconductors with no atom heavier than tellurium, r²SCAN's split-off energies were typically 5% under the measured ones (in Carrier and Wei, arXiv:cond-mat/0403409), while its gaps are usually too narrow, and its spin splittings have had only one test against measurement (Sakano et al., arXiv:1205.3005)."}, "notes": ["The bands, and so the gap, were made self-consistent with spin–orbit coupling, with no atom moved.", "The crystal has an inversion, which with time reversal keeps every level twofold, so no band's spins are split.", "The remaining notes are on the crystal's structure and ground state.", "The gap of a halide in r²SCAN+rVV10 is typically 25 to 35% too narrow, by our tests."], "caution": "Some of these results are doubtful; see the notes after them.", "values": {"r²SCAN_gap_without_the_coupling_eV": 4.61, "r²SCAN_gap_with_the_coupling_eV": 4.45, "valence_top_at": "Γ", "conduction_bottom_at": "Γ", "valence_spin_splitting_meV": 0, "valence_spin_splitting_coefficient_α_eV_Å": 0, "conduction_spin_splitting_meV": 0, "conduction_spin_splitting_coefficient_α_eV_Å": 0}, "structure": {"cell": {"a": 8.609, "c": 24.675}, "sites": [["Cs", "9d", 0.5, 0, 0.5], ["Na", "9e", 0.5, 0, 0], ["Mg", "3a", 0, 0, 0], ["Br", "6c", 0, 0, 0.2683], ["Br", "18h", 0.1525, 0.8475, 0.0611]], "relaxed_in": "r²SCAN+rVV10", "starting_structure": "a calculated one from the Alexandria database"}, "ground_state": {"method": "r²SCAN+rVV10", "program": "dft", "energy_above_hull_meV_per_atom": 73, "magnetic_order": "none"}, "notes_on_the_results": {"notes": ["Without the coupling, the valence edge at Γ has three levels within 41 meV. With it, the second pair of levels there lies 15 meV lower than the first, and the third 289 meV lower. The closest fit to one threefold level has a split-off energy of 279 meV. That doesn't count as a value, since without the coupling another level lies only 172 meV beyond them, and may be among those pairs.", "Without the coupling, the conduction edge isn't a threefold level that lies clear of the other bands, so it gets no split-off energy."]}, "run_times": {"this_property": ["r²SCAN single point, 2 runs (15 atoms): 9 s (25 k-points) and 18 s (108 k-points) on 4 vCPUs (Intel Xeon).", "r²SCAN single point with band energies (15 atoms, 25 k-points, bands at 28 k-points): 9 s on 16 vCPUs (Intel Xeon).", "r²SCAN single point with band energies (15 atoms, 25 k-points, bands at 3 k-points): 10 s on 4 vCPUs (Intel Xeon).", "r²SCAN+SOC single point with band energies (15 atoms, 25 k-points, with a search for the band edges over many further k-points): 18 s on 16 vCPUs (Intel Xeon).", "Together these used 9.7 vCPU-minutes."]}}